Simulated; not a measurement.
{"formula": "Rb2PbHgO4", "space_group": "C2", "property": "spin–orbit splittings at the band edges", "method": {"name": "r²SCAN with spin–orbit coupling", "program": "dft", "known_error": "In our tests on 11 semiconductors with no atom heavier than tellurium, r²SCAN's split-off energies were typically 5% under the measured ones (in Carrier and Wei, arXiv:cond-mat/0403409), while its gaps are usually too narrow, and its spin splittings have had only one test against measurement (Sakano et al., arXiv:1205.3005)."}, "notes": ["The bands, and so the gap, were made self-consistent with spin–orbit coupling, with no atom moved.", "Coordinates of k are in the reciprocal axes of the conventional cell.", "The remaining notes are on the crystal's structure and ground state.", "The gap in r²SCAN is typically 20 to 30% too narrow, by our tests."], "structure": {"cell": {"a": 8.368, "b": 7.95, "c": 6.21, "beta": 130.17}, "sites": [["Rb", "2a", 0, 0, 0], ["Rb", "2b", 0, 0.2308, 0.5], ["Pb", "2a", 0, 0.5201, 0], ["Hg", "2b", 0, 0.717, 0.5], ["O", "4c", 0.1576, 0.6938, 0.9242], ["O", "4c", 0.2275, 0.4342, 0.3958]], "relaxed_in": "r²SCAN", "starting_structure": "a calculated one from the Alexandria database"}, "values": {"r²SCAN_gap_without_the_coupling_eV": 1.46, "r²SCAN_gap_with_the_coupling_eV": 1.45, "valence_top_at": "near k = (1, 0.01, −0.23)", "conduction_bottom_at": "Γ", "valence_spin_splitting_meV": 11, "conduction_spin_splitting_meV": 0, "conduction_spin_splitting_coefficient_α_eV_Å": 0.07}, "ground_state": {"method": "r²SCAN", "program": "dft", "energy_above_hull_meV_per_atom": 35, "magnetic_order": "none"}, "notes_on_the_results": {"notes": ["Without the coupling, neither edge is a threefold level that lies clear of the other bands, so no split-off energy is given.", "Spins at the valence edge: the band's two branches lie 11 meV apart, with their spins roughly along [3 0 1]. The edge is a valley away from the k-points at which time reversal makes them meet, so it has no linear coefficient. Of such points the band comes nearest to the edge at the zone-boundary point k = (0, 1, 0), 57 meV lower, near which its branches part by 2αk, with α of 0.06 eV Å roughly along [3 0 1] and next to nothing across it.", "Spins at the conduction edge: the band's two branches lie within 1 meV of each other. Near Γ they part by 2αk, with a linear coefficient α of 0.07 eV Å along [2 0 1], under 0.05 along [0 1 0], and next to nothing at right angles to both. The spins point towards the point or away from it, in a radial pattern, one way where k lies roughly along [3 0 2] and the other way where it lies across that. Their component along any one axis makes up at most 73% of their squared length, with each direction of k weighted by its splitting squared. Rashba's pattern makes up 8% of the spins' squared length, with the same weights."]}, "run_times": {"this_property": ["r²SCAN+SOC single point with band energies (8 atoms, 60 k-points, with a search for the band edges over many further k-points): 28 s on 16 vCPUs (Intel Xeon)."]}}